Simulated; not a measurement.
{"formula": "In4As3Se", "space_group": "I-42m", "property": "dilute substitutional solute", "of": {"solute": "Al"}, "method": {"name": "r²SCAN+rVV10 supercell, relaxed in a fixed cell and corrected for its strain", "program": "dft", "known_error": "In pure non-magnetic metals, plain r²SCAN missed 22 measured heats of solution by 0.13 eV on average and up to 0.5, 32 changes of volume by 0.6 Å³ and up to 3.8, with transition metals' the worst, and 18 bindings with a vacancy by 0.07 eV and up to 0.2, and all three heats at saturation were 0.3 to 0.7 eV too high; no compound was checked."}, "notes": ["One atom of Al took the place of one of Se or In or As in a supercell of 48 atoms that repeats every 11.6 Å, and the atoms were relaxed in the fixed cell. Each of four unlike sites was calculated.", "An element's sites are numbered in the order in which the structure lists them."], "values": {"replaces": "Se", "heat_of_solution_from_its_element_eV": -1.12, "chemical_potential_of_the_replaced_atom_for_that_heat_from_its_element_eV": -1.31, "heat_of_solution_at_saturation_eV": -0.4, "change_of_volume_Å3_per_solute_atom": -18.6}, "structure": {"cell": {"a": 6.181, "c": 12.36}, "sites": [["In", "8i", 0.2431, 0.2431, 0.1281], ["As", "2a", 0, 0, 0], ["As", "4d", 0, 0.5, 0.25], ["Se", "2b", 0, 0, 0.5]], "relaxed_in": "r²SCAN+rVV10", "starting_structure": "a calculated one from the Materials Project"}, "ground_state": {"method": "r²SCAN+rVV10", "program": "dft", "energy_above_hull_meV_per_atom": 104, "magnetic_order": "none"}, "notes_on_the_results": {"notes": ["Its heat of solution on Se is −1.12 eV, counted from fcc Al (space group Fm-3m), so dissolving it gives off heat. By these energies the host lies above a mixture of other phases, and so can't grow in equilibrium. The conditions that those would set stand in for its growth, and of them the one that favours the solute most is taken, with a chemical potential, counted from the element at 0 K, of −1.31 eV for Se, in equilibrium with elemental In and solid InSe from the Materials Project. The heat would be −0.86 eV on In, −0.67 eV on As1 and −0.66 eV on As2, in the growth that favours each. So those differences needn't be site preferences. The Al prefers the site of Se to that of As1 by 0.46 eV where the host is grown poorest in Se or As, and the site of In to that of Se by 0.31 eV where it is poorest in In. At saturation the heat on Se is −0.40 eV, with chemical potentials, counted from the elements at 0 K, of −0.72 eV for Al and −1.31 eV for Se, in equilibrium with elemental In, solid InSe from the Materials Project and solid InAlSe₂ from OQMD. That heat depends on how stable solid InAlSe₂ really is, for which only a predicted structure was used. With little or no cost even then, it may dissolve far beyond the dilute limit, or form a compound that isn't listed. The host lies 104 meV per atom above its competing phases of other formulas, and is taken as level with them for the chemical potentials, which is a convention: setting them by the host and some of those phases could move a heat by many times that much.", "With the Al on Se, relaxing moves the nearest atoms: 4 In by 0.15 Å inwards on average. The Al stays on the site, and as nearest neighbours has 4 In at 2.60 Å. By the cell's stress and the host's bulk modulus, each atom of Al would shrink the crystal by 18.6 Å³, or 63% of a mean atom's volume. For the fixed cell's strain, 0.03 eV has been taken off its energy there. For a large misfit, larger cells changed the heats by up to 0.2 eV in our three tests, and may change them by more. This state has no moments, and no run started with one on the solute.", "On In the Al would change the volume by −13.4 Å³, and has 3 As at 2.48 Å and 1 Se at 2.51 Å. On As1 it would change the volume by −7.5 Å³, and has 4 In at 2.60 Å. On As2 it would change the volume by −8.3 Å³, and has 4 In at 2.60 Å.", "No site between the atoms was calculated. Each cell was relaxed again after the Al had been pushed 0.3 Å off its place, so that no symmetry could hold it. That gained no more than 0.02 eV. A lower form may still have been missed. Zero-point motion and the entropy of vibrations are left out."]}, "run_times": {"this_property": ["Choice of a supercell: 2 s on 16 vCPUs (AMD EPYC).", "r²SCAN+rVV10 single point (8 atoms, 720 k-points): 4 s on one H100 GPU.", "r²SCAN+rVV10 single point, 6 runs: from 61 s (8 atoms, 720 k-points) to 6.3 min (48 atoms, 120 k-points) on 16 vCPUs, summing to 19 min.", "r²SCAN+rVV10 relaxation in a fixed cell, 12 runs (48 atoms, 12 k-points): from 42 s to 2.9 min (both of those: 5 steps) on 16 vCPUs, summing to 18 min.", "Together these used 9.8 vCPU-hours and 4 s of an H100.", "Its runs, timed or not, include those on the perfect crystal, but not any shared ones behind its elements' energies and its competing phases."]}}